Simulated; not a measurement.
{"formula": "BiInO3", "space_group": "Pnma", "property": "shifts of the vibrations at Γ with pressure", "method": {"name": "harmonic modes at Γ, from force constants by perturbation theory in r²SCAN, in cells with 2% less and more volume, with the shape and atoms relaxed", "program": "The DFT code, with our own scripts for the modes and their slopes", "known_error": "In our tests on 14 insulators without moments, half of 62 measured slopes, all under 10 cm⁻¹ per GPa, were met within 0.4, and nine in ten within 1.1."}, "notes": ["A Grüneisen parameter is −d ln ν/d ln V, and a slope is that times the frequency over the bulk modulus, both at zero pressure and 0 K.", "In our tests, two codes' Grüneisen parameters differed by up to 0.15 for lines above 170 cm⁻¹, and mostly by up to 0.4 for those from 90 to 150, and none under 90 was compared. For a line near 90 cm⁻¹ that pressure softens fast, they were −5.9 and −4.4.", "Polar modes are taken at their transverse frequencies.", "The vibrations are calculated without spin–orbit coupling, which can shift them with such heavy atoms.", "The remaining notes are on the crystal's structure and ground state.", "A real form can lie above another if it is made at high pressure or temperature. DFT can also misrank two forms, as r²SCAN puts rutile above anatase, and hcp Co above bcc.", "With spin–orbit coupling a gap in r²SCAN is usually too narrow, so it needn't be nearer the real one than the gap without."], "structure": {"cell": {"a": 6.038, "b": 8.125, "c": 5.6}, "sites": [["Bi", "4c", 0.0409, 0.25, 0.4881], ["In", "4a", 0, 0, 0], ["O", "4c", 0.4548, 0.25, 0.6327], ["O", "8d", 0.1842, 0.5576, 0.6701]], "relaxed_in": "r²SCAN", "starting_structure": "a calculated one from the Materials Project"}, "values": {"highest_mode_slope_cm-1_per_GPa": 6.6, "highest_mode_gruneisen_parameter": 1.74, "least_gruneisen_parameter_of_modes_from_50_cm-1": -0.14, "modes": [{"frequency_cm-1": 59, "symmetry": "B2u", "allowed_in": "infrared", "gruneisen_parameter": 2.2, "slope_cm-1_per_GPa": 0.9, "kinetic_energy_and_motion": "O 60%, Bi 24%, In 16%"}, {"frequency_cm-1": 65, "symmetry": "B3g", "allowed_in": "Raman", "gruneisen_parameter": 3.5, "slope_cm-1_per_GPa": 1.6, "kinetic_energy_and_motion": "Bi 84%, O 16%"}, {"frequency_cm-1": 67, "symmetry": "Au", "allowed_in": "neither Raman nor infrared", "gruneisen_parameter": 0.6, "slope_cm-1_per_GPa": 0.3, "kinetic_energy_and_motion": "Bi 89%"}, {"frequency_cm-1": 75, "symmetry": "B1u", "allowed_in": "infrared", "gruneisen_parameter": 2.4, "slope_cm-1_per_GPa": 1.2, "kinetic_energy_and_motion": "Bi 76%, In 20%"}, {"frequency_cm-1": 77, "symmetry": "B3u", "allowed_in": "infrared", "gruneisen_parameter": 1.3, "slope_cm-1_per_GPa": 0.7, "kinetic_energy_and_motion": "Bi 69%, In 25%"}, {"frequency_cm-1": 83, "symmetry": "Ag", "allowed_in": "Raman", "gruneisen_parameter": 1.5, "slope_cm-1_per_GPa": 0.8, "kinetic_energy_and_motion": "Bi 98%"}, {"frequency_cm-1": 89, "symmetry": "B2g", "allowed_in": "Raman", "gruneisen_parameter": 1.3, "slope_cm-1_per_GPa": 0.8, "kinetic_energy_and_motion": "Bi 97%"}, {"frequency_cm-1": 105, "symmetry": "B1g", "allowed_in": "Raman", "gruneisen_parameter": 2.1, "slope_cm-1_per_GPa": 1.5, "kinetic_energy_and_motion": "Bi 85%, O 15%"}, {"frequency_cm-1": 110, "symmetry": "Au", "allowed_in": "neither Raman nor infrared", "gruneisen_parameter": 1.5, "slope_cm-1_per_GPa": 1.1, "kinetic_energy_and_motion": "In 55%, O 38%"}, {"frequency_cm-1": 111, "symmetry": "B2g", "allowed_in": "Raman", "gruneisen_parameter": 2.0, "slope_cm-1_per_GPa": 1.5, "kinetic_energy_and_motion": "Bi 97%"}, {"frequency_cm-1": 116, "symmetry": "Ag", "allowed_in": "Raman", "gruneisen_parameter": 1.4, "slope_cm-1_per_GPa": 1.1, "kinetic_energy_and_motion": "Bi 94%"}, {"frequency_cm-1": 118, "symmetry": "B2u", "allowed_in": "infrared", "gruneisen_parameter": 0.2, "slope_cm-1_per_GPa": 0.2, "kinetic_energy_and_motion": "In 89%"}, {"frequency_cm-1": 126, "symmetry": "Au", "allowed_in": "neither Raman nor infrared", "gruneisen_parameter": 0.2, "slope_cm-1_per_GPa": 0.2, "kinetic_energy_and_motion": "In 92%"}, {"frequency_cm-1": 129, "symmetry": "B3u", "allowed_in": "infrared", "gruneisen_parameter": 1.6, "slope_cm-1_per_GPa": 1.4, "kinetic_energy_and_motion": "In 46%, Bi 38%, O 15%"}, {"frequency_cm-1": 136, "symmetry": "B1u", "allowed_in": "infrared", "gruneisen_parameter": 0.8, "slope_cm-1_per_GPa": 0.8, "kinetic_energy_and_motion": "In 38%, O 33%, Bi 30%"}, {"frequency_cm-1": 156, "symmetry": "Au", "allowed_in": "neither Raman nor infrared", "gruneisen_parameter": 0.8, "slope_cm-1_per_GPa": 0.9, "kinetic_energy_and_motion": "O 57%, In 41%"}, {"frequency_cm-1": 172, "symmetry": "B2u", "allowed_in": "infrared", "gruneisen_parameter": 0.21, "slope_cm-1_per_GPa": 0.2, "kinetic_energy_and_motion": "In 54%, O 36%"}, {"frequency_cm-1": 176, "symmetry": "B1u", "allowed_in": "infrared", "gruneisen_parameter": -0.14, "slope_cm-1_per_GPa": -0.2, "kinetic_energy_and_motion": "O 62%, In 36%"}, {"frequency_cm-1": 178, "symmetry": "B3u", "allowed_in": "infrared", "gruneisen_parameter": 1.38, "slope_cm-1_per_GPa": 1.6, "kinetic_energy_and_motion": "In 70%, O 27%"}, {"frequency_cm-1": 195, "symmetry": "B2u", "allowed_in": "infrared", "gruneisen_parameter": 1.31, "slope_cm-1_per_GPa": 1.7, "kinetic_energy_and_motion": "In 96%"}, {"frequency_cm-1": 199, "symmetry": "B1u", "allowed_in": "infrared", "gruneisen_parameter": 1.63, "slope_cm-1_per_GPa": 2.2, "kinetic_energy_and_motion": "In 78%"}, {"frequency_cm-1": 200, "symmetry": "Au", "allowed_in": "neither Raman nor infrared", "gruneisen_parameter": 1.34, "slope_cm-1_per_GPa": 1.8, "kinetic_energy_and_motion": "In 94%"}, {"frequency_cm-1": 211, "symmetry": "B1u", "allowed_in": "infrared", "gruneisen_parameter": 1.36, "slope_cm-1_per_GPa": 1.9, "kinetic_energy_and_motion": "In 64%, O 27%"}, {"frequency_cm-1": 214, "symmetry": "B1g", "allowed_in": "Raman", "gruneisen_parameter": 1.24, "slope_cm-1_per_GPa": 1.8, "kinetic_energy_and_motion": "O 89%"}, {"frequency_cm-1": 215, "symmetry": "B3u", "allowed_in": "infrared", "gruneisen_parameter": 1.43, "slope_cm-1_per_GPa": 2.1, "kinetic_energy_and_motion": "In 45%, O 36%, Bi 19%"}, {"frequency_cm-1": 225, "symmetry": "B3u", "allowed_in": "infrared", "gruneisen_parameter": 1.24, "slope_cm-1_per_GPa": 1.9, "kinetic_energy_and_motion": "In 54%, O 44%"}, {"frequency_cm-1": 229, "symmetry": "Ag", "allowed_in": "Raman", "gruneisen_parameter": 1.0, "slope_cm-1_per_GPa": 1.5, "kinetic_energy_and_motion": "O 99%"}, {"frequency_cm-1": 230, "symmetry": "B3g", "allowed_in": "Raman", "gruneisen_parameter": 0.43, "slope_cm-1_per_GPa": 0.7, "kinetic_energy_and_motion": "O 85%"}, {"frequency_cm-1": 253, "symmetry": "B1u", "allowed_in": "infrared", "gruneisen_parameter": 0.68, "slope_cm-1_per_GPa": 1.2, "kinetic_energy_and_motion": "O 69%, In 24%"}, {"frequency_cm-1": 255, "symmetry": "Ag", "allowed_in": "Raman", "gruneisen_parameter": 0.62, "slope_cm-1_per_GPa": 1.1, "kinetic_energy_and_motion": "O 97%"}, {"frequency_cm-1": 256, "symmetry": "B2g", "allowed_in": "Raman", "gruneisen_parameter": 0.69, "slope_cm-1_per_GPa": 1.2, "kinetic_energy_and_motion": "O 100%"}, {"frequency_cm-1": 257, "symmetry": "B3u", "allowed_in": "infrared", "gruneisen_parameter": 0.57, "slope_cm-1_per_GPa": 1.0, "kinetic_energy_and_motion": "O 75%, In 18%"}, {"frequency_cm-1": 281, "symmetry": "B2g", "allowed_in": "Raman", "gruneisen_parameter": 0.72, "slope_cm-1_per_GPa": 1.4, "kinetic_energy_and_motion": "O 98%"}, {"frequency_cm-1": 324, "symmetry": "Au", "allowed_in": "neither Raman nor infrared", "gruneisen_parameter": 1.32, "slope_cm-1_per_GPa": 2.9, "kinetic_energy_and_motion": "O 94%; stretches Bi–O and In–O"}, {"frequency_cm-1": 324, "symmetry": "B1g", "allowed_in": "Raman", "gruneisen_parameter": 2.07, "slope_cm-1_per_GPa": 4.5, "kinetic_energy_and_motion": "O 98%; stretches In–O"}, {"frequency_cm-1": 339, "symmetry": "Ag", "allowed_in": "Raman", "gruneisen_parameter": 1.95, "slope_cm-1_per_GPa": 4.5, "kinetic_energy_and_motion": "O 100%; stretches In–O"}, {"frequency_cm-1": 352, "symmetry": "B1u", "allowed_in": "infrared", "gruneisen_parameter": 1.54, "slope_cm-1_per_GPa": 3.6, "kinetic_energy_and_motion": "O 91%; stretches In–O and Bi–O"}, {"frequency_cm-1": 363, "symmetry": "B2u", "allowed_in": "infrared", "gruneisen_parameter": 1.26, "slope_cm-1_per_GPa": 3.1, "kinetic_energy_and_motion": "O 95%; stretches Bi–O"}, {"frequency_cm-1": 371, "symmetry": "B2g", "allowed_in": "Raman", "gruneisen_parameter": 1.19, "slope_cm-1_per_GPa": 3.0, "kinetic_energy_and_motion": "O 98%; stretches Bi–O"}, {"frequency_cm-1": 379, "symmetry": "B1g", "allowed_in": "Raman", "gruneisen_parameter": 2.66, "slope_cm-1_per_GPa": 6.8, "kinetic_energy_and_motion": "O 99%; stretches In–O"}, {"frequency_cm-1": 384, "symmetry": "B3g", "allowed_in": "Raman", "gruneisen_parameter": 2.3, "slope_cm-1_per_GPa": 5.9, "kinetic_energy_and_motion": "O 100%; stretches In–O"}, {"frequency_cm-1": 405, "symmetry": "B3g", "allowed_in": "Raman", "gruneisen_parameter": 1.46, "slope_cm-1_per_GPa": 4.0, "kinetic_energy_and_motion": "O 99%; stretches Bi–O and In–O"}, {"frequency_cm-1": 414, "symmetry": "B3u", "allowed_in": "infrared", "gruneisen_parameter": 1.17, "slope_cm-1_per_GPa": 3.3, "kinetic_energy_and_motion": "O 96%; stretches Bi–O"}, {"frequency_cm-1": 414, "symmetry": "Ag", "allowed_in": "Raman", "gruneisen_parameter": 1.28, "slope_cm-1_per_GPa": 3.6, "kinetic_energy_and_motion": "O 98%; stretches Bi–O"}, {"frequency_cm-1": 423, "symmetry": "Ag", "allowed_in": "Raman", "gruneisen_parameter": 1.16, "slope_cm-1_per_GPa": 3.3, "kinetic_energy_and_motion": "O 99%; stretches Bi–O and In–O"}, {"frequency_cm-1": 454, "symmetry": "B2u", "allowed_in": "infrared", "gruneisen_parameter": 2.3, "slope_cm-1_per_GPa": 7.0, "kinetic_energy_and_motion": "O 94%; stretches In–O"}, {"frequency_cm-1": 459, "symmetry": "Au", "allowed_in": "neither Raman nor infrared", "gruneisen_parameter": 2.32, "slope_cm-1_per_GPa": 7.2, "kinetic_energy_and_motion": "O 95%; stretches In–O"}, {"frequency_cm-1": 462, "symmetry": "B1u", "allowed_in": "infrared", "gruneisen_parameter": 1.35, "slope_cm-1_per_GPa": 4.2, "kinetic_energy_and_motion": "O 98%; stretches In–O and Bi–O"}, {"frequency_cm-1": 462, "symmetry": "B3u", "allowed_in": "infrared", "gruneisen_parameter": 1.77, "slope_cm-1_per_GPa": 5.5, "kinetic_energy_and_motion": "O 95%; stretches In–O"}, {"frequency_cm-1": 493, "symmetry": "B3u", "allowed_in": "infrared", "gruneisen_parameter": 1.07, "slope_cm-1_per_GPa": 3.5, "kinetic_energy_and_motion": "O 94%; stretches Bi–O and In–O"}, {"frequency_cm-1": 496, "symmetry": "B2g", "allowed_in": "Raman", "gruneisen_parameter": 0.87, "slope_cm-1_per_GPa": 2.9, "kinetic_energy_and_motion": "O 99%; stretches Bi–O"}, {"frequency_cm-1": 501, "symmetry": "B2u", "allowed_in": "infrared", "gruneisen_parameter": 2.14, "slope_cm-1_per_GPa": 7.2, "kinetic_energy_and_motion": "O 96%; stretches In–O"}, {"frequency_cm-1": 507, "symmetry": "Au", "allowed_in": "neither Raman nor infrared", "gruneisen_parameter": 1.98, "slope_cm-1_per_GPa": 6.8, "kinetic_energy_and_motion": "O 96%; stretches In–O"}, {"frequency_cm-1": 536, "symmetry": "B1u", "allowed_in": "infrared", "gruneisen_parameter": 1.19, "slope_cm-1_per_GPa": 4.3, "kinetic_energy_and_motion": "O 97%; stretches In–O and Bi–O"}, {"frequency_cm-1": 546, "symmetry": "B2g", "allowed_in": "Raman", "gruneisen_parameter": 1.5, "slope_cm-1_per_GPa": 5.5, "kinetic_energy_and_motion": "O 100%; stretches In–O"}, {"frequency_cm-1": 550, "symmetry": "B1g", "allowed_in": "Raman", "gruneisen_parameter": 1.49, "slope_cm-1_per_GPa": 5.5, "kinetic_energy_and_motion": "O 98%; stretches In–O"}, {"frequency_cm-1": 566, "symmetry": "B3g", "allowed_in": "Raman", "gruneisen_parameter": 1.74, "slope_cm-1_per_GPa": 6.6, "kinetic_energy_and_motion": "O 100%; stretches In–O"}], "bulk_modulus_GPa": 148, "percent_change_of_axes_for_1_percent_of_volume": {"a": 0.28, "b": 0.39, "c": 0.33}}, "ground_state": {"method": "r²SCAN", "program": "dft", "energy_above_hull_meV_per_atom": 36, "magnetic_order": "none"}, "notes_on_the_results": {"notes": ["A separate calculation of its harmonic spectrum, by frozen waves, found no imaginary mode at its own wavevectors.", "The remaining notes are on the crystal's structure and ground state.", "Another structure of this formula, one from the Materials Project in space group Pna2_1, lies 8 meV per atom below the crystal.", "Without spin–orbit coupling, a wide gap in r²SCAN of an oxide of Bi is typically within about 10% of the measured edge of absorption."]}, "run_times": {"this_property": ["r²SCAN relaxation in a fixed cell, 6 runs (20 atoms, 144 k-points): from 9 s (1 step) to 22 s (6 steps) on 16 vCPUs (AMD EPYC), summing to 92 s.", "r²SCAN DFPT Γ-point phonons with their ground state, 3 runs (20 atoms, 36 k-points): 31 to 41 s each on 16 vCPUs (AMD EPYC), summing to 1.8 min.", "Together these used 54 vCPU-minutes."]}}